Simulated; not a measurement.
{"formula": "ScZrGe2", "space_group": "P2/c", "property": "optical response and colour of a metal", "method": {"name": "r²SCAN", "program": "dft", "known_error": "In our tests on 21 metals, its reflectance near 633 nm missed the measured one by 4 percentage points in the median, but by 19 to 28 in copper, TiN and AuAl₂, and in an earlier test by 38 in VN."}, "notes": ["The spectrum is that of independent particles, without local fields or spin–orbit coupling. The free electrons' damping isn't calculated, but taken as 0.1 eV. The transitions between bands are smeared by 0.1 eV, and their lifetimes, which would smooth peaks and dips, are left out.", "A reflectance is a flat surface's at normal incidence, and the colour is that of its mirror reflection in daylight. They and ε are means over polarisations. The film is free-standing and has that mean ε, and the sunlight is AM1.5G. The sphere is far smaller than the wavelength, and a value for a range is a mean over photon energy.", "The lowest plasmon is taken as the first energy at which ε₁ rises through zero with an ε₂ under 2, or under 5 if that zero is sharp. The strongest peak of energy loss can lie far higher. Over 8 eV ε₁ often grazes zero, so the plasmon can be many eV wide, and another zero could have counted. Its energy hasn't been tested against measurement."], "structure": {"cell": {"a": 5.459, "b": 5.464, "c": 10.525, "beta": 105.21}, "sites": [["Sc", "4g", 0.1959, 0.1263, 0.1372], ["Zr", "4g", 0.3099, 0.3782, 0.8635], ["Ge", "4g", 0.1683, 0.3744, 0.5919], ["Ge", "4g", 0.3278, 0.1227, 0.4089]], "relaxed_in": "r²SCAN", "starting_structure": "a calculated one from the Alexandria database"}, "values": {"unscreened_plasma_energy_of_free_electrons_eV": 2.16, "least_unscreened_plasma_energy_over_polarisations_eV": 2.06, "polarisation_of_plasmon_and_onset": "none, as they are those of the mean ε", "lowest_plasmon_eV": 16.98, "interband_onset_eV": null, "reflectance_percent": {"450 nm": 47, "550 nm": 47, "633 nm": 51, "650 nm": 51}, "permittivity_at_633_nm": {"ε1": 4.0, "ε2": 20}, "interband_ε2": {"0.5 eV": 54, "0.75 eV": 36, "1 eV": 28, "1.25 eV": 26, "1.5 eV": 23, "2 eV": 19, "3 eV": 14, "5 eV": 12}, "colour_CIELAB": {"L*": 75, "a*": 2, "b*": 1, "C*": 2}, "sunlight_absorbed_by_an_opaque_piece_percent": 48, "daylight_through_a_10_nm_film_percent": 26, "width_of_hyperbolic_range_eV": 0.0, "absorption_of_a_small_sphere_in_water_um2_per_um3": {"400 to 700 nm": 13, "700 to 1350 nm": 5.0}, "mean_interband_ε2_from_800_to_2500_nm": 31}, "ground_state": {"method": "r²SCAN", "program": "dft", "energy_above_hull_meV_per_atom": 4, "magnetic_order": "none"}, "notes_on_the_results": {"notes": ["The free electrons' plasma energy is 2.16 eV (2.2 at 9° from a, 2.2 along b and 2.1 nearly perpendicular to the ab plane). The mean ε₁ first rises through zero at 0.38 eV, but with an ε₂ of 75 that is too damped to count as a plasmon. The lowest zero that is sharp, or has little loss, is the plasmon at 16.98 eV.", "The mean ε₂ of the transitions between bands is already over 1 at 0.3 eV, the lowest energy that is looked at, so no onset is given. A clear window, in which it stays under 1 just above the plasmon, is looked for only where the plasmon lies under 5 eV.", "At 633 nm, depending on the polarisation, the reflectance runs from 48 to 52%, a contrast of 4 points.", "The absorption of a small sphere of it in water has no strong, clear peak between 0.5 and 5 eV, but rises to 43 μm² per μm³ by 5 eV. The sphere's plasmon needs ε₁ near −3.5 and a small ε₂.", "From 4.61 eV to 5.25 eV, ε₁ is negative for one polarisation and positive for another, and that is the widest of several such stretches. But to count as hyperbolic it has to be larger in size than ε₂ in both, and no such range is 0.05 eV wide. Within that stretch it comes nearest at 4.80 eV, where ε is −1.4 + 11i along b and 2.6 + 12i perpendicular to the ab plane."]}, "run_times": {"this_property": ["r²SCAN single point with independent-particle optics (16 atoms, 196 k-points, 231 bands, k·p interpolation between the k-points): 4.6 min on 16 vCPUs (AMD EPYC)."]}}